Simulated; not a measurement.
{"formula": "FrTlCl3", "space_group": "R-3", "property": "spin–orbit splittings at the band edges", "method": {"name": "r²SCAN with spin–orbit coupling", "program": "dft", "known_error": "In our tests on 11 semiconductors with no atom heavier than tellurium, r²SCAN's split-off energies were typically 5% under the measured ones (in Carrier and Wei, arXiv:cond-mat/0403409), while its gaps are usually too narrow, and its spin splittings have had only one test against measurement (Sakano et al., arXiv:1205.3005)."}, "notes": ["The bands, and so the gap, were made self-consistent with spin–orbit coupling, with no atom moved.", "The crystal has an inversion, which with time reversal keeps every level twofold, so no band's spins are split.", "Coordinates of k are in the reciprocal axes of the conventional cell.", "The remaining notes are on the crystal's structure and ground state.", "Nearly all the compounds of Fr from which the hull is built are copies of like elements' compounds, so a missing competing phase is likelier than usual.", "The gap of a halide in r²SCAN+rVV10 is typically 25 to 35% too narrow, by our tests."], "structure": {"cell": {"a": 7.874, "c": 19.019}, "sites": [["Fr", "6c", 0, 0, 0.25], ["Tl", "3a", 0, 0, 0], ["Tl", "3b", 0, 0, 0.5], ["Cl", "18f", 0.0228, 0.4871, 0.7454]], "relaxed_in": "r²SCAN+rVV10", "starting_structure": "a guess, made by putting other elements into another crystal's structure, with its cell estimated from like compounds, by learned potentials and a fit to DFT's volumes"}, "values": {"r²SCAN_gap_without_the_coupling_eV": 1.18, "r²SCAN_gap_with_the_coupling_eV": 1.15, "valence_top_at": "zone-boundary point k = (0, 0.5, 1)", "conduction_bottom_at": "zone-boundary point k = (0.5, 0, 0.5)", "valence_spin_splitting_meV": 0, "valence_spin_splitting_coefficient_α_eV_Å": 0, "conduction_spin_splitting_meV": 0, "conduction_spin_splitting_coefficient_α_eV_Å": 0}, "ground_state": {"method": "r²SCAN+rVV10", "program": "dft", "energy_above_hull_meV_per_atom": 5, "magnetic_order": "none"}, "notes_on_the_results": {"notes": ["Without the coupling, neither edge is a threefold level that lies clear of the other bands, so no split-off energy is given."]}, "run_times": {"this_property": ["r²SCAN single point, 2 runs (10 atoms): 8 s (3×3×3 k-mesh) and 21 s (5×5×5 k-mesh) on 4 vCPUs (Intel Xeon).", "r²SCAN single point with band energies, 5 runs (10 atoms, 3×3×3 k-mesh): from 15 s (bands at 15 k-points) to 40 s (bands at 59 k-points) on 4 vCPUs (Intel Xeon), summing to 1.8 min.", "r²SCAN+SOC single point with band energies (10 atoms, 3×3×3 k-mesh, with a search for the band edges over many further k-points): 7.2 min on 16 vCPUs (Intel Xeon).", "Together these used 2.1 vCPU-hours."]}}